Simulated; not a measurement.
{"series": "dissociative adsorption, as the site changes (reaction: GeH₄(g) → GeH₃* + H*; crystal: Si; face: (001)-2×1; cover of the other sites: none; site's atoms: Ge and Ge)", "what_changes": "the site", "about": "These values are gathered from the members' own records, and the series may have further members that aren't given here. A pair of members is compared in the methods that have both. The methods disagree on it if two put it in opposite orders, each by more than any stated margin, and it's otherwise too close to tell if one is within that margin. Signs are counted likewise. A percentage is null where the mean size is within the margin. Agreement between methods doesn't show that they're right.", "quantities": [{"quantity": "the barrier from the lowest earlier minimum on the surface to the saddle, in eV", "methods_and_checks": ["Plane-wave PAW DFT on slabs in the DFT code, with no zero-point terms. A learned potential proposed the structures, r²SCAN+rVV10 converged them, and any other method is a single point on those. This sort of step missed our check against measurements. Against 3 measured activation energies of hydrides' and HCl's sticking on Si(001) and Ge(001), with zero-point terms added and the lowest of our mechanisms for each, r²SCAN+rVV10 was off by 0.33 eV on average (98% of their mean size), and too low in each. On the same structures the error was 0.26 eV (77%) in HSE06-D3(BJ), 0.21 eV (62%) in rev-vdW-DF2, 0.19 eV (57%) in RPBE. An apparent activation energy of sticking is only a rough measure of the saddle's energy from the gas. RPBE has no dispersion term, so can put a state that dispersion binds, as it does a large adsorbed molecule, far too high. The methods' agreement is therefore also counted without it."], "members": [{"member": "at neighbouring atoms of two dimers in one row (bare Ge and bare Ge)", "note": "Its own record lists a doubt.", "r²SCAN+rVV10": 0.55, "HSE06-D3(BJ)": 0.64, "rev-vdW-DF2": 0.56, "RPBE": 0.56}, {"member": "at the two atoms of one dimer (bare Ge and bare Ge)", "r²SCAN+rVV10": 0.6, "HSE06-D3(BJ)": 0.7, "rev-vdW-DF2": 0.66, "RPBE": 0.55}], "agreement": {"margin": 0.03, "all methods but RPBE": {"on_each_member's_sign": {"agree": 2, "disagree": 0}, "on_each_pair's_order": {"agree": 1, "disagree": 0}}, "all methods": {"on_each_member's_sign": {"agree": 2, "disagree": 0}, "on_each_pair's_order": {"agree": 0, "disagree": 0, "too_close_to_tell": 1}}, "HSE06-D3(BJ) against r²SCAN+rVV10": {"on_each_member's_sign": {"agree": 2, "disagree": 0}, "on_each_pair's_order": {"agree": 1, "disagree": 0}, "mean_difference": 0.095, "mean_absolute_difference_as_percent_of_the_mean_size": 16.5, "mean_absolute_difference_in_changes_between_members_as_percent_of_their_mean_size": 20.0}, "rev-vdW-DF2 against r²SCAN+rVV10": {"on_each_member's_sign": {"agree": 2, "disagree": 0}, "on_each_pair's_order": {"agree": 1, "disagree": 0}, "mean_difference": 0.035, "mean_absolute_difference_as_percent_of_the_mean_size": 6.1, "mean_absolute_difference_in_changes_between_members_as_percent_of_their_mean_size": 100.0}, "RPBE against r²SCAN+rVV10": {"on_each_member's_sign": {"agree": 2, "disagree": 0}, "on_each_pair's_order": {"agree": 0, "disagree": 0, "too_close_to_tell": 1}, "mean_difference": -0.02, "mean_absolute_difference_as_percent_of_the_mean_size": 5.2, "mean_absolute_difference_in_changes_between_members_as_percent_of_their_mean_size": 120.0}}}, {"quantity": "the largest rise on the whole way from the reactants to the products, any desorption included, in eV", "methods_and_checks": ["Plane-wave PAW DFT on slabs in the DFT code, with no zero-point terms. A learned potential proposed the structures, r²SCAN+rVV10 converged them, and any other method is a single point on those. This sort of step missed our check against measurements. Against 3 measured activation energies of hydrides' and HCl's sticking on Si(001) and Ge(001), with zero-point terms added and the lowest of our mechanisms for each, r²SCAN+rVV10 was off by 0.33 eV on average (98% of their mean size), and too low in each. On the same structures the error was 0.26 eV (77%) in HSE06-D3(BJ), 0.21 eV (62%) in rev-vdW-DF2, 0.19 eV (57%) in RPBE. An apparent activation energy of sticking is only a rough measure of the saddle's energy from the gas. RPBE has no dispersion term, so can put a state that dispersion binds, as it does a large adsorbed molecule, far too high. The methods' agreement is therefore also counted without it."], "members": [{"member": "at neighbouring atoms of two dimers in one row (bare Ge and bare Ge)", "note": "Its own record lists a doubt.", "r²SCAN+rVV10": 0.55, "HSE06-D3(BJ)": 0.64, "rev-vdW-DF2": 0.56, "RPBE": 0.64}, {"member": "at the two atoms of one dimer (bare Ge and bare Ge)", "r²SCAN+rVV10": 0.6, "HSE06-D3(BJ)": 0.7, "rev-vdW-DF2": 0.66, "RPBE": 0.66}], "agreement": {"margin": 0.03, "all methods but RPBE": {"on_each_member's_sign": {"agree": 2, "disagree": 0}, "on_each_pair's_order": {"agree": 1, "disagree": 0}}, "all methods": {"on_each_member's_sign": {"agree": 2, "disagree": 0}, "on_each_pair's_order": {"agree": 0, "disagree": 0, "too_close_to_tell": 1}}, "HSE06-D3(BJ) against r²SCAN+rVV10": {"on_each_member's_sign": {"agree": 2, "disagree": 0}, "on_each_pair's_order": {"agree": 1, "disagree": 0}, "mean_difference": 0.095, "mean_absolute_difference_as_percent_of_the_mean_size": 16.5, "mean_absolute_difference_in_changes_between_members_as_percent_of_their_mean_size": 20.0}, "rev-vdW-DF2 against r²SCAN+rVV10": {"on_each_member's_sign": {"agree": 2, "disagree": 0}, "on_each_pair's_order": {"agree": 1, "disagree": 0}, "mean_difference": 0.035, "mean_absolute_difference_as_percent_of_the_mean_size": 6.1, "mean_absolute_difference_in_changes_between_members_as_percent_of_their_mean_size": 100.0}, "RPBE against r²SCAN+rVV10": {"on_each_member's_sign": {"agree": 2, "disagree": 0}, "on_each_pair's_order": {"agree": 0, "disagree": 0, "too_close_to_tell": 1}, "mean_difference": 0.075, "mean_absolute_difference_as_percent_of_the_mean_size": 13.0, "mean_absolute_difference_in_changes_between_members_as_percent_of_their_mean_size": 60.0}}}, {"quantity": "the saddle's energy from the gas, in eV", "methods_and_checks": ["Plane-wave PAW DFT on slabs in the DFT code, with no zero-point terms. A learned potential proposed the structures, r²SCAN+rVV10 converged them, and any other method is a single point on those. This sort of step missed our check against measurements. Against 3 measured activation energies of hydrides' and HCl's sticking on Si(001) and Ge(001), with zero-point terms added and the lowest of our mechanisms for each, r²SCAN+rVV10 was off by 0.33 eV on average (98% of their mean size), and too low in each. On the same structures the error was 0.26 eV (77%) in HSE06-D3(BJ), 0.21 eV (62%) in rev-vdW-DF2, 0.19 eV (57%) in RPBE. An apparent activation energy of sticking is only a rough measure of the saddle's energy from the gas. RPBE has no dispersion term, so can put a state that dispersion binds, as it does a large adsorbed molecule, far too high. The methods' agreement is therefore also counted without it."], "members": [{"member": "at neighbouring atoms of two dimers in one row (bare Ge and bare Ge)", "note": "Its own record lists a doubt.", "r²SCAN+rVV10": 0.17, "HSE06-D3(BJ)": 0.16, "rev-vdW-DF2": 0.22, "RPBE": 0.64}, {"member": "at the two atoms of one dimer (bare Ge and bare Ge)", "r²SCAN+rVV10": 0.15, "HSE06-D3(BJ)": 0.14, "rev-vdW-DF2": 0.27, "RPBE": 0.66}], "agreement": {"margin": 0.03, "all methods but RPBE": {"on_each_member's_sign": {"agree": 2, "disagree": 0}, "on_each_pair's_order": {"agree": 0, "disagree": 0, "too_close_to_tell": 1}}, "all methods": {"on_each_member's_sign": {"agree": 2, "disagree": 0}, "on_each_pair's_order": {"agree": 0, "disagree": 0, "too_close_to_tell": 1}}, "HSE06-D3(BJ) against r²SCAN+rVV10": {"on_each_member's_sign": {"agree": 2, "disagree": 0}, "on_each_pair's_order": {"agree": 0, "disagree": 0, "too_close_to_tell": 1}, "mean_difference": -0.01, "mean_absolute_difference_as_percent_of_the_mean_size": 6.2, "mean_absolute_difference_in_changes_between_members_as_percent_of_their_mean_size": null}, "rev-vdW-DF2 against r²SCAN+rVV10": {"on_each_member's_sign": {"agree": 2, "disagree": 0}, "on_each_pair's_order": {"agree": 0, "disagree": 0, "too_close_to_tell": 1}, "mean_difference": 0.085, "mean_absolute_difference_as_percent_of_the_mean_size": 53.1, "mean_absolute_difference_in_changes_between_members_as_percent_of_their_mean_size": null}, "RPBE against r²SCAN+rVV10": {"on_each_member's_sign": {"agree": 2, "disagree": 0}, "on_each_pair's_order": {"agree": 0, "disagree": 0, "too_close_to_tell": 1}, "mean_difference": 0.49, "mean_absolute_difference_as_percent_of_the_mean_size": 306.2, "mean_absolute_difference_in_changes_between_members_as_percent_of_their_mean_size": null}}}, {"quantity": "the adsorption energy, in eV", "methods_and_checks": ["Plane-wave PAW DFT on slabs in the DFT code, with no zero-point terms. A learned potential proposed the structures, r²SCAN+rVV10 converged them, and any other method is a single point on those. This sort of step missed our check against measurements. Against 3 measured activation energies of hydrides' and HCl's sticking on Si(001) and Ge(001), with zero-point terms added and the lowest of our mechanisms for each, r²SCAN+rVV10 was off by 0.33 eV on average (98% of their mean size), and too low in each. On the same structures the error was 0.26 eV (77%) in HSE06-D3(BJ), 0.21 eV (62%) in rev-vdW-DF2, 0.19 eV (57%) in RPBE. An apparent activation energy of sticking is only a rough measure of the saddle's energy from the gas. RPBE has no dispersion term, so can put a state that dispersion binds, as it does a large adsorbed molecule, far too high. The methods' agreement is therefore also counted without it."], "members": [{"member": "at neighbouring atoms of two dimers in one row (bare Ge and bare Ge)", "note": "Its own record lists a doubt.", "r²SCAN+rVV10": -0.38, "HSE06-D3(BJ)": -0.49, "rev-vdW-DF2": -0.35, "RPBE": 0.07}, {"member": "at the two atoms of one dimer (bare Ge and bare Ge)", "r²SCAN+rVV10": -0.45, "HSE06-D3(BJ)": -0.56, "rev-vdW-DF2": -0.39, "RPBE": 0.11}], "agreement": {"margin": 0.03, "all methods but RPBE": {"on_each_member's_sign": {"agree": 2, "disagree": 0}, "on_each_pair's_order": {"agree": 1, "disagree": 0}}, "all methods": {"on_each_member's_sign": {"agree": 0, "disagree": 2}, "on_each_pair's_order": {"agree": 0, "disagree": 1}}, "HSE06-D3(BJ) against r²SCAN+rVV10": {"on_each_member's_sign": {"agree": 2, "disagree": 0}, "on_each_pair's_order": {"agree": 1, "disagree": 0}, "mean_difference": -0.11, "mean_absolute_difference_as_percent_of_the_mean_size": 26.5, "mean_absolute_difference_in_changes_between_members_as_percent_of_their_mean_size": 0.0}, "rev-vdW-DF2 against r²SCAN+rVV10": {"on_each_member's_sign": {"agree": 2, "disagree": 0}, "on_each_pair's_order": {"agree": 1, "disagree": 0}, "mean_difference": 0.045, "mean_absolute_difference_as_percent_of_the_mean_size": 10.8, "mean_absolute_difference_in_changes_between_members_as_percent_of_their_mean_size": 42.9}, "RPBE against r²SCAN+rVV10": {"on_each_member's_sign": {"agree": 0, "disagree": 2}, "on_each_pair's_order": {"agree": 0, "disagree": 1}, "mean_difference": 0.505, "mean_absolute_difference_as_percent_of_the_mean_size": 121.7, "mean_absolute_difference_in_changes_between_members_as_percent_of_their_mean_size": 157.1}}}, {"quantity": "the reaction energy, in eV", "methods_and_checks": ["Plane-wave PAW DFT on slabs in the DFT code, with no zero-point terms. A learned potential proposed the structures, r²SCAN+rVV10 converged them, and any other method is a single point on those. This sort of step missed our check against measurements. Against 3 measured activation energies of hydrides' and HCl's sticking on Si(001) and Ge(001), with zero-point terms added and the lowest of our mechanisms for each, r²SCAN+rVV10 was off by 0.33 eV on average (98% of their mean size), and too low in each. On the same structures the error was 0.26 eV (77%) in HSE06-D3(BJ), 0.21 eV (62%) in rev-vdW-DF2, 0.19 eV (57%) in RPBE. An apparent activation energy of sticking is only a rough measure of the saddle's energy from the gas. RPBE has no dispersion term, so can put a state that dispersion binds, as it does a large adsorbed molecule, far too high. The methods' agreement is therefore also counted without it."], "members": [{"member": "at neighbouring atoms of two dimers in one row (bare Ge and bare Ge)", "note": "Its own record lists a doubt.", "r²SCAN+rVV10": -1.66, "HSE06-D3(BJ)": -1.68, "rev-vdW-DF2": -1.17, "RPBE": -0.78}, {"member": "at the two atoms of one dimer (bare Ge and bare Ge)", "r²SCAN+rVV10": -1.77, "HSE06-D3(BJ)": -1.85, "rev-vdW-DF2": -1.46, "RPBE": -1.07}], "agreement": {"margin": 0.03, "all methods but RPBE": {"on_each_member's_sign": {"agree": 2, "disagree": 0}, "on_each_pair's_order": {"agree": 1, "disagree": 0}}, "all methods": {"on_each_member's_sign": {"agree": 2, "disagree": 0}, "on_each_pair's_order": {"agree": 1, "disagree": 0}}, "HSE06-D3(BJ) against r²SCAN+rVV10": {"on_each_member's_sign": {"agree": 2, "disagree": 0}, "on_each_pair's_order": {"agree": 1, "disagree": 0}, "mean_difference": -0.05, "mean_absolute_difference_as_percent_of_the_mean_size": 2.9, "mean_absolute_difference_in_changes_between_members_as_percent_of_their_mean_size": 54.5}, "rev-vdW-DF2 against r²SCAN+rVV10": {"on_each_member's_sign": {"agree": 2, "disagree": 0}, "on_each_pair's_order": {"agree": 1, "disagree": 0}, "mean_difference": 0.4, "mean_absolute_difference_as_percent_of_the_mean_size": 23.3, "mean_absolute_difference_in_changes_between_members_as_percent_of_their_mean_size": 163.6}, "RPBE against r²SCAN+rVV10": {"on_each_member's_sign": {"agree": 2, "disagree": 0}, "on_each_pair's_order": {"agree": 1, "disagree": 0}, "mean_difference": 0.79, "mean_absolute_difference_as_percent_of_the_mean_size": 46.1, "mean_absolute_difference_in_changes_between_members_as_percent_of_their_mean_size": 163.6}}}]}